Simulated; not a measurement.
{"formula": "NbPdCu4", "space_group": "F-43m", "property": "orbital make-up of the electronic states", "method": {"name": "r²SCAN, with Löwdin's projections of the states", "program": "our DFT code", "known_error": "In our tests on 61 crystals, our DFT code and VASP agreed within 0.05 eV on a centre and 1 point on a share nine times in ten, but another choice of orbitals often changes a share by 10 to 60% of itself, and typically moves a centre by 0.1 eV, or by 0.3 for an early metal's d and 0.7 for a metal's p."}, "notes": ["Our DFT code projects the states on free atoms' orbitals, made orthogonal by Löwdin's method, and our own script averages over energy, so counts and shares are approximate.", "A shell's centre is the mean energy of the middle 80% of its filled states, over all its element's atoms, and its marks are the means around their 10% and 90% points. Its count includes its share of the bonds, so a formally empty shell has one too.", "Energies are from the Fermi level, and states are counted down to −12 eV, or −17 for Nb 4d. A shell may have gaps between its marks, so its centre is a mean and needn't be a level. Weight in a distant band can pull a mark far out, and the centre too.", "Densities of states are of both spins, and are converged to about 5%, except beside narrow peaks and in dips. Those at the Fermi level are averaged over about 0.1 eV, so beside a steep edge they take in its tail.", "The rest of the states lies in shells that aren't named, such as most elements' outer s, or in no orbital, as between the atoms. Most metals' empty p shells aren't projected on, so their neighbours' counts and shares take in part of that weight."], "structure": {"cell": {"a": 6.764}, "sites": [["Nb", "4a", 0, 0, 0], ["Pd", "4c", 0.25, 0.25, 0.25], ["Cu", "16e", 0.6247, 0.6247, 0.6247]], "relaxed_in": "r²SCAN", "starting_structure": "a calculated one from the Alexandria database"}, "values": {"filled_shells": {"Nb 4d": {"electrons_per_atom": 4.4, "centre_eV": -2.77, "lower_mark_eV": -5.6, "upper_mark_eV": -0.4}, "Pd 4d": {"electrons_per_atom": 9.3, "centre_eV": -3.44, "lower_mark_eV": -5.3, "upper_mark_eV": -1.9}, "Cu 3d": {"electrons_per_atom": 9.7, "centre_eV": -3.38, "lower_mark_eV": -4.9, "upper_mark_eV": -2.0}}, "states_at_the_fermi_level_per_eV_per_atom": 0.73, "mean_states_per_eV_per_atom_in_ranges_from_the_fermi_level": {"−1.5 to 0 eV": 0.47, "−0.3 to 0 eV": 0.56, "0 to 0.3 eV": 0.55, "0 to 1.5 eV": 0.64}, "shares_at_the_fermi_level_percent": {"Nb 4d": 38, "Cu 3d": 17, "Pd 4d": 8, "the rest": 37}, "states_at_the_fermi_level_per_eV_per_atom_of_its_element": {"Nb 4d": 1.69, "Pd 4d": 0.35, "Cu 3d": 0.18}}, "ground_state": {"method": "r²SCAN", "program": "our DFT code", "energy_above_hull_meV_per_atom": 16, "magnetic_order": "none"}, "notes_on_the_results": {"notes": ["Within 1.5 eV of the Fermi level the density of states, per eV and atom and averaged over about 0.1 eV, is highest (1.65) at +0.80 eV. It stays above half of that from +0.68 to +0.93 eV. Within 1.5 eV of the Fermi level it is lowest (0.19) at +0.30 eV."]}, "run_times": {"this_property": ["Our DFT code, r²SCAN single point with density of states (6 atoms, 9×9×9 k-mesh, 17×17×17 k-mesh for the density of states): 28 s on 4 vCPUs (AMD EPYC)."]}}